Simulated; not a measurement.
{"material": "amorphous Ho₀.₅Sr₀.₅O₁.₀₇N₀.₁₂ on GaN", "family": "amorphous insulators on GaN and silicon carbide", "design": {"channel": "GaN", "host": "Sr", "guest": "Ho", "share": 0.5, "nitrogen": 0.1}, "what": "one periodic stack of amorphous Ho₀.₅Sr₀.₅O₁.₀₇N₀.₁₂ and GaN(0001), with two interfaces", "formula": "Ga120Ho24Sr24H18N126O60", "method": "Quenched from the melt with the learned potential PET-MAD, and partly relaxed in r²SCAN (our DFT code) with the channel's inner planes held. The barriers use this stack's line-up, HSE06 edges for the channel, and dielectric-dependent PBE0 edges for the vibrating glass. The channel is two mirrored halves, whose backs are capped with hydrogen and face each other across a gap.", "check_against_measurements": {"summary": "Barriers for holes were compared with 18 photoemission values from three groups, mostly of simple oxides on GaN. A change of insulator within one group's values was 0.63 eV off, against 1.03 eV for predicting no change, but among the metal oxides alone it was hardly better than predicting no change. Barriers for electrons failed the same check (1.6 eV off, no better than no change), and oxynitrides, the interface's own dipole and the other properties are unchecked.", "properties": {"barrier for holes": {"bar": "missed, with an error in a change of 0.63 eV, where 0.5 was allowed and predicting no change gives 1.03", "least_change_taken_as_resolved": "0.65 eV"}}, "failed": {"barrier for electrons": "an error in a change of 1.63 eV, against a bar of 0.50 and 1.60 for predicting no change"}}, "known_limit": "Against 12 measured cases on GaN and SiC, ten of this method's conduction edges were within about 0.8 eV, as often high as low. MgO's was about 3 eV too low, and that of an oxide of Al and Ti 1.5 eV too high. So a change in the barrier for electrons between insulators was no better than predicting none. Where our DFT code holds a lanthanide's 4f shell in the core, it uses pslibrary's PAW files with an added f projector. That projector was set by agreement with VASP, so a repeat in VASP isn't wholly independent.", "caveats": ["The learned potential treated Ho as Y. DFT has Ho with its 4f shell in the core, so the edges leave out any 4f levels.", "By our own rule, a cell is partly crystallised if its cations' strongest Bragg peak is over half a perfect crystal's. Glassy ones have 0.15 to 0.4 of it, and some lie between.", "The hybrid's gaps of these glasses can miss those of real films by about 2 eV either way. Silica's is 9.9 eV against a measured 8.9 (Afanas'ev and Stesmans, 2000), and MgO's barriers on GaN are 2.3 eV for holes and 0.1 for electrons, against a measured 1.2 and 2.8 (Supardan and colleagues, 2019)."], "quench_ps": 13.8, "partly_crystallised": false, "strongest_bragg_peak_of_the_cations": 0.311, "barriers_ev": {"electrons": 1.078, "holes": -0.555}, "r2scan_gap_at_one_k_point_ev": 1.03, "largest_force_left_ev_angstrom": 0.083, "structure_from_learned_potential": {"lattice_angstrom": [[9.567, 5.524, 0.0], [-9.567, 5.524, 0.0], [0.0, 0.0, 51.863]], "sites_fractional": [["Ga", 0.9866, 0.4854, 0.5418], ["Ga", 0.1752, 0.8379, 0.5389], ["Ga", 0.9991, 0.003, 0.5322], ["Ga", 0.1607, 0.319, 0.5462], ["Ga", 0.3238, 0.6661, 0.5424], ["Ga", 0.3408, 0.1613, 0.5429], ["Ga", 0.4992, 0.5038, 0.5437], ["Ga", 0.661, 0.826, 0.5429], ["Ga", 0.524, 0.0132, 0.5409], ["Ga", 0.6659, 0.3383, 0.5323], ["Ga", 0.8426, 0.6735, 0.5403], ["Ga", 0.8129, 0.1632, 0.5441], ["N", 0.1548, 0.6579, 0.5288], ["N", 0.3489, 0.0032, 0.528], ["N", 0.1741, 0.1645, 0.5285], ["N", 0.3266, 0.4954, 0.5314], ["N", 0.4989, 0.8316, 0.5295], ["N", 0.4967, 0.3369, 0.5292], ["N", 0.6686, 0.6656, 0.5293], ["N", 0.827, 0.9992, 0.5303], ["N", 0.6715, 0.1771, 0.5243], ["N", 0.8339, 0.5048, 0.527], ["N", 0.0057, 0.8385, 0.5267], ["N", 0.994, 0.3201, 0.531], ["Ga", 0.1654, 0.6648, 0.4912], ["Ga", 0.3363, 0.0013, 0.4909], ["Ga", 0.1706, 0.1698, 0.4906], ["Ga", 0.3318, 0.4992, 0.4927], ["Ga", 0.499, 0.8325, 0.4916], ["Ga", 0.497, 0.3341, 0.4905], ["Ga", 0.6663, 0.6662, 0.4916], ["Ga", 0.8292, 0.9999, 0.4907], ["Ga", 0.6669, 0.1659, 0.4883], ["Ga", 0.836, 0.5024, 0.4896], ["Ga", 0.0008, 0.8321, 0.4894], ["Ga", 0.9995, 0.3308, 0.4925], ["N", 0.0, 0.5, 0.4786], ["N", 0.1667, 0.8333, 0.4786], ["N", 0.0, 0.0, 0.4786], ["N", 0.1667, 0.3333, 0.4786], ["N", 0.3333, 0.6667, 0.4786], ["N", 0.3333, 0.1667, 0.4786], ["N", 0.5, 0.5, 0.4786], ["N", 0.6667, 0.8333, 0.4786], ["N", 0.5, 0.0, 0.4786], ["N", 0.6667, 0.3333, 0.4786], ["N", 0.8333, 0.6667, 0.4786], ["N", 0.8333, 0.1667, 0.4786], ["Ga", 0.0, 0.5, 0.4408], ["Ga", 0.1667, 0.8333, 0.4408], ["Ga", 0.0, 0.0, 0.4408], ["Ga", 0.1667, 0.3333, 0.4408], ["Ga", 0.3333, 0.6667, 0.4408], ["Ga", 0.3333, 0.1667, 0.4408], ["Ga", 0.5, 0.5, 0.4408], ["Ga", 0.6667, 0.8333, 0.4408], ["Ga", 0.5, 0.0, 0.4408], ["Ga", 0.6667, 0.3333, 0.4408], ["Ga", 0.8333, 0.6667, 0.4408], ["Ga", 0.8333, 0.1667, 0.4408], ["N", 0.1667, 0.6667, 0.4285], ["N", 0.3333, 1.0, 0.4285], ["N", 0.1667, 0.1667, 0.4285], ["N", 0.3333, 0.5, 0.4285], ["N", 0.5, 0.8333, 0.4285], ["N", 0.5, 0.3333, 0.4285], ["N", 0.6667, 0.6667, 0.4285], ["N", 0.8333, 1.0, 0.4285], ["N", 0.6667, 0.1667, 0.4285], ["N", 0.8333, 0.5, 0.4285], ["N", 0.0, 0.8333, 0.4285], ["N", 1.0, 0.3333, 0.4285], ["Ga", 0.1667, 0.6667, 0.3908], ["Ga", 0.3333, 1.0, 0.3908], ["Ga", 0.1667, 0.1667, 0.3908], ["Ga", 0.3333, 0.5, 0.3908], ["Ga", 0.5, 0.8333, 0.3908], ["Ga", 0.5, 0.3333, 0.3908], ["Ga", 0.6667, 0.6667, 0.3908], ["Ga", 0.8333, 1.0, 0.3908], ["Ga", 0.6667, 0.1667, 0.3908], ["Ga", 0.8333, 0.5, 0.3908], ["Ga", 0.0, 0.8333, 0.3908], ["Ga", 1.0, 0.3333, 0.3908], ["N", 0.0, 0.5, 0.3784], ["N", 0.1667, 0.8333, 0.3784], ["N", 0.0, 0.0, 0.3784], ["N", 0.1667, 0.3333, 0.3784], ["N", 0.3333, 0.6667, 0.3784], ["N", 0.3333, 0.1667, 0.3784], ["N", 0.5, 0.5, 0.3784], ["N", 0.6667, 0.8333, 0.3784], ["N", 0.5, 0.0, 0.3784], ["N", 0.6667, 0.3333, 0.3784], ["N", 0.8333, 0.6667, 0.3784], ["N", 0.8333, 0.1667, 0.3784], ["Ga", 0.0, 0.5, 0.3407], ["Ga", 0.1667, 0.8333, 0.3407], ["Ga", 0.0, 0.0, 0.3407], ["Ga", 0.1667, 0.3333, 0.3407], ["Ga", 0.3333, 0.6667, 0.3407], ["Ga", 0.3333, 0.1667, 0.3407], ["Ga", 0.5, 0.5, 0.3407], ["Ga", 0.6667, 0.8333, 0.3407], ["Ga", 0.5, 0.0, 0.3407], ["Ga", 0.6667, 0.3333, 0.3407], ["Ga", 0.8333, 0.6667, 0.3407], ["Ga", 0.8333, 0.1667, 0.3407], ["N", 0.1667, 0.6667, 0.3283], ["N", 0.3333, 1.0, 0.3283], ["N", 0.1667, 0.1667, 0.3283], ["N", 0.3333, 0.5, 0.3283], ["N", 0.5, 0.8333, 0.3283], ["N", 0.5, 0.3333, 0.3283], ["N", 0.6667, 0.6667, 0.3283], ["N", 0.8333, 1.0, 0.3283], ["N", 0.6667, 0.1667, 0.3283], ["N", 0.8333, 0.5, 0.3283], ["N", 0.0, 0.8333, 0.3283], ["N", 1.0, 0.3333, 0.3283], ["H", 0.3333, 1.0, 0.3087], ["H", 0.1667, 0.1667, 0.3087], ["H", 0.3333, 0.5, 0.3087], ["H", 0.5, 0.8333, 0.3087], ["H", 0.6667, 0.6667, 0.3087], ["H", 0.6667, 0.1667, 0.3087], ["H", 0.8333, 0.5, 0.3087], ["H", 0.0, 0.8333, 0.3087], ["H", 1.0, 0.3333, 0.3087], ["Ga", 0.999, 0.4968, 0.9995], ["Ga", 0.1648, 0.851, 0.0003], ["Ga", 0.0181, 0.998, 0.9999], ["Ga", 0.1731, 0.3427, 0.0086], ["Ga", 0.3336, 0.6762, 0.9975], ["Ga", 0.3159, 0.1475, 0.0005], ["Ga", 0.4835, 0.4812, 0.9986], ["Ga", 0.6614, 0.821, 0.995], ["Ga", 0.5078, 0.0108, 0.9967], ["Ga", 0.6697, 0.3412, 0.9978], ["Ga", 0.8404, 0.6678, 0.9981], ["Ga", 0.8378, 0.163, 0.0074], ["N", 0.1642, 0.6732, 0.0101], ["N", 0.3433, 0.9982, 0.0136], ["N", 0.1663, 0.1742, 0.0146], ["N", 0.3361, 0.5124, 0.0134], ["N", 0.5062, 0.8402, 0.0099], ["N", 0.4927, 0.3198, 0.0112], ["N", 0.6607, 0.6541, 0.0094], ["N", 0.838, 0.9929, 0.0089], ["N", 0.6748, 0.1738, 0.0115], ["N", 0.8356, 0.5004, 0.0121], ["N", 0.993, 0.8287, 0.015], ["N", 0.0012, 0.3327, 0.015], ["Ga", 0.167, 0.6684, 0.0488], ["Ga", 0.3349, 0.9992, 0.0504], ["Ga", 0.1668, 0.1657, 0.0518], ["Ga", 0.3371, 0.5049, 0.0511], ["Ga", 0.5012, 0.835, 0.0483], ["Ga", 0.4992, 0.3315, 0.0493], ["Ga", 0.6667, 0.6649, 0.0483], ["Ga", 0.8335, 0.9953, 0.0498], ["Ga", 0.6643, 0.1675, 0.0501], ["Ga", 0.8335, 0.5007, 0.0495], ["Ga", 0.9989, 0.8313, 0.0511], ["Ga", 0.0, 0.335, 0.0525], ["N", 0.0, 0.5, 0.0624], ["N", 0.1667, 0.8333, 0.0624], ["N", 0.0, 0.0, 0.0624], ["N", 0.1667, 0.3333, 0.0624], ["N", 0.3333, 0.6667, 0.0624], ["N", 0.3333, 0.1667, 0.0624], ["N", 0.5, 0.5, 0.0624], ["N", 0.6667, 0.8333, 0.0624], ["N", 0.5, 0.0, 0.0624], ["N", 0.6667, 0.3333, 0.0624], ["N", 0.8333, 0.6667, 0.0624], ["N", 0.8333, 0.1667, 0.0624], ["Ga", 0.0, 0.5, 0.1002], ["Ga", 0.1667, 0.8333, 0.1002], ["Ga", 0.0, 0.0, 0.1002], ["Ga", 0.1667, 0.3333, 0.1002], ["Ga", 0.3333, 0.6667, 0.1002], ["Ga", 0.3333, 0.1667, 0.1002], ["Ga", 0.5, 0.5, 0.1002], ["Ga", 0.6667, 0.8333, 0.1002], ["Ga", 0.5, 0.0, 0.1002], ["Ga", 0.6667, 0.3333, 0.1002], ["Ga", 0.8333, 0.6667, 0.1002], ["Ga", 0.8333, 0.1667, 0.1002], ["N", 0.1667, 0.6667, 0.1125], ["N", 0.3333, 1.0, 0.1125], ["N", 0.1667, 0.1667, 0.1125], ["N", 0.3333, 0.5, 0.1125], ["N", 0.5, 0.8333, 0.1125], ["N", 0.5, 0.3333, 0.1125], ["N", 0.6667, 0.6667, 0.1125], ["N", 0.8333, 1.0, 0.1125], ["N", 0.6667, 0.1667, 0.1125], ["N", 0.8333, 0.5, 0.1125], ["N", 0.0, 0.8333, 0.1125], ["N", 1.0, 0.3333, 0.1125], ["Ga", 0.1667, 0.6667, 0.1502], ["Ga", 0.3333, 1.0, 0.1502], ["Ga", 0.1667, 0.1667, 0.1502], ["Ga", 0.3333, 0.5, 0.1502], ["Ga", 0.5, 0.8333, 0.1502], ["Ga", 0.5, 0.3333, 0.1502], ["Ga", 0.6667, 0.6667, 0.1502], ["Ga", 0.8333, 1.0, 0.1502], ["Ga", 0.6667, 0.1667, 0.1502], ["Ga", 0.8333, 0.5, 0.1502], ["Ga", 0.0, 0.8333, 0.1502], ["Ga", 1.0, 0.3333, 0.1502], ["N", 0.0, 0.5, 0.1626], ["N", 0.1667, 0.8333, 0.1626], ["N", 0.0, 0.0, 0.1626], ["N", 0.1667, 0.3333, 0.1626], ["N", 0.3333, 0.6667, 0.1626], ["N", 0.3333, 0.1667, 0.1626], ["N", 0.5, 0.5, 0.1626], ["N", 0.6667, 0.8333, 0.1626], ["N", 0.5, 0.0, 0.1626], ["N", 0.6667, 0.3333, 0.1626], ["N", 0.8333, 0.6667, 0.1626], ["N", 0.8333, 0.1667, 0.1626], ["Ga", 0.0, 0.5, 0.2003], ["Ga", 0.1667, 0.8333, 0.2003], ["Ga", 0.0, 0.0, 0.2003], ["Ga", 0.1667, 0.3333, 0.2003], ["Ga", 0.3333, 0.6667, 0.2003], ["Ga", 0.3333, 0.1667, 0.2003], ["Ga", 0.5, 0.5, 0.2003], ["Ga", 0.6667, 0.8333, 0.2003], ["Ga", 0.5, 0.0, 0.2003], ["Ga", 0.6667, 0.3333, 0.2003], ["Ga", 0.8333, 0.6667, 0.2003], ["Ga", 0.8333, 0.1667, 0.2003], ["N", 0.1667, 0.6667, 0.2127], ["N", 0.3333, 1.0, 0.2127], ["N", 0.1667, 0.1667, 0.2127], ["N", 0.3333, 0.5, 0.2127], ["N", 0.5, 0.8333, 0.2127], ["N", 0.5, 0.3333, 0.2127], ["N", 0.6667, 0.6667, 0.2127], ["N", 0.8333, 1.0, 0.2127], ["N", 0.6667, 0.1667, 0.2127], ["N", 0.8333, 0.5, 0.2127], ["N", 0.0, 0.8333, 0.2127], ["N", 1.0, 0.3333, 0.2127], ["H", 0.3333, 1.0, 0.2323], ["H", 0.1667, 0.1667, 0.2323], ["H", 0.3333, 0.5, 0.2323], ["H", 0.5, 0.8333, 0.2323], ["H", 0.6667, 0.6667, 0.2323], ["H", 0.6667, 0.1667, 0.2323], ["H", 0.8333, 0.5, 0.2323], ["H", 0.0, 0.8333, 0.2323], ["H", 1.0, 0.3333, 0.2323], ["O", 0.2081, 0.8946, 0.6221], ["Sr", 0.3566, 0.5496, 0.878], ["Ho", 0.4003, 0.9793, 0.5969], ["O", 0.1631, 0.2867, 0.8028], ["Sr", 0.4353, 0.8731, 0.9329], ["O", 0.8431, 0.7236, 0.6757], ["O", 0.8994, 0.7738, 0.9092], ["Ho", 0.5839, 0.6292, 0.7997], ["O", 0.2708, 0.4811, 0.6275], ["O", 0.9649, 0.7024, 0.755], ["Sr", 0.7977, 0.2588, 0.944], ["O", 0.5195, 0.1548, 0.6259], ["O", 0.9091, 0.7072, 0.9646], ["O", 0.1611, 0.3838, 0.6768], ["Sr", 0.9182, 0.6568, 0.8047], ["O", 0.3243, 0.8347, 0.7372], ["O", 0.6766, 0.3726, 0.7389], ["O", 0.1686, 0.6982, 0.7942], ["O", 0.2447, 0.2954, 0.8686], ["Ho", 0.4593, 0.6046, 0.7401], ["Ho", 0.4331, 0.868, 0.7007], ["O", 0.2993, 0.681, 0.5771], ["N", 0.1914, 0.7744, 0.9201], ["O", 0.3857, 0.402, 0.9677], ["Ho", 0.5326, 0.2812, 0.7056], ["O", 0.9335, 0.0254, 0.8648], ["Ho", 0.5389, 0.3132, 0.7716], ["O", 0.5736, 0.4883, 0.9224], ["O", 0.5173, 0.7506, 0.7718], ["Ho", 0.7277, 0.6682, 0.6001], ["O", 0.7011, 0.6898, 0.7336], ["Sr", 0.0598, 0.6978, 0.6758], ["O", 0.996, 0.7702, 0.8458], ["N", 0.9029, 0.0878, 0.6696], ["Ho", 0.4323, 0.6576, 0.6037], ["O", 0.6852, 0.382, 0.963], ["Ho", 0.5192, 0.9435, 0.7614], ["O", 0.5307, 0.7497, 0.9077], ["O", 0.4798, 0.6948, 0.6975], ["Sr", 0.8053, 0.7847, 0.8603], ["O", 0.842, 0.2198, 0.6219], ["O", 0.0454, 0.1121, 0.7381], ["O", 0.0151, 0.5714, 0.7146], ["Ho", 0.7265, 0.9866, 0.6052], ["O", 0.9067, 0.4712, 0.9159], ["Ho", 0.0613, 0.2757, 0.6399], ["O", 0.6268, 0.9782, 0.7252], ["Sr", 0.7445, 0.8714, 0.7024], ["N", 0.4375, 0.0737, 0.7787], ["Sr", 0.3705, 0.3189, 0.8314], ["Sr", 0.1445, 0.2421, 0.9433], ["Ho", 0.6836, 0.5255, 0.6584], ["O", 0.2986, 0.811, 0.6683], ["O", 0.1091, 0.9593, 0.785], ["O", 0.1968, 0.8696, 0.5728], ["Sr", 0.0447, 0.6507, 0.8796], ["Sr", 0.0267, 0.0476, 0.8207], ["O", 0.7968, 0.8021, 0.8064], ["Ho", 0.4665, 0.5918, 0.9394], ["O", 0.2167, 0.0966, 0.9223], ["O", 0.133, 0.5128, 0.8599], ["Ho", 0.3797, 0.5341, 0.6663], ["O", 0.6434, 0.7923, 0.9602], ["O", 0.3721, 0.1551, 0.5774], ["N", 0.1672, 0.0054, 0.9766], ["O", 0.5284, 0.0665, 0.9624], ["O", 0.1469, 0.2504, 0.5788], ["Ho", 0.0902, 0.8805, 0.9367], ["Ho", 0.968, 0.946, 0.6543], ["Sr", 0.7781, 0.9034, 0.9203], ["Sr", 0.8869, 0.8804, 0.7628], ["O", 0.5632, 0.6054, 0.6345], ["O", 0.7687, 0.5052, 0.6207], ["O", 0.6511, 0.4675, 0.8022], ["Sr", 0.2124, 0.5249, 0.817], ["O", 0.3272, 0.6682, 0.9622], ["Ho", 0.1277, 0.5629, 0.9364], ["O", 0.8627, 0.8885, 0.6158], ["Ho", 0.8216, 0.581, 0.7254], ["O", 0.3602, 0.2335, 0.7333], ["Ho", 0.2069, 0.293, 0.7624], ["N", 0.657, 0.0904, 0.5723], ["O", 0.6529, 0.8048, 0.5784], ["Ho", 0.2603, 0.9376, 0.8064], ["O", 0.5157, 0.8759, 0.6173], ["Sr", 0.0249, 0.2715, 0.8807], ["O", 0.999, 0.4282, 0.9675], ["O", 0.891, 0.7035, 0.5742], ["Ho", 0.789, 0.5663, 0.9326], ["Ho", 0.3222, 0.011, 0.6557], ["O", 0.5131, 0.5189, 0.5795], ["O", 0.735, 0.3951, 0.6829], ["Ho", 0.738, 0.3071, 0.6006], ["Sr", 0.1638, 0.0496, 0.8773], ["O", 0.2409, 0.4648, 0.9208], ["Sr", 0.0725, 0.6611, 0.5962], ["N", 0.2066, 0.4765, 0.7443], ["O", 0.4508, 0.5784, 0.8322], ["Sr", 0.4543, 0.2543, 0.9423], ["O", 0.9177, 0.1522, 0.9254], ["O", 0.4408, 0.45, 0.7698], ["O", 0.9149, 0.4353, 0.5749], ["O", 0.2623, 0.0729, 0.835], ["Sr", 0.7059, 0.1733, 0.6627], ["Sr", 0.0048, 0.35, 0.7126], ["Sr", 0.3625, 0.3186, 0.6073], ["Sr", 0.2209, 0.9915, 0.744], ["O", 0.4651, 0.3972, 0.6784], ["O", 0.487, 0.0857, 0.6873], ["Sr", 0.0975, 0.0012, 0.5928], ["Ho", 0.1439, 0.6437, 0.7522], ["O", 0.1528, 0.1417, 0.6349], ["Sr", 0.1759, 0.1878, 0.6974], ["O", 0.1448, 0.9663, 0.681]]}, "structure_after_r2scan": {"lattice_angstrom": [[9.567, 5.524, 0.0], [-9.567, 5.524, 0.0], [0.0, 0.0, 51.863]], "sites_fractional": [["Ga", 0.9837, 0.4853, 0.5425], ["Ga", 0.1735, 0.8371, 0.5395], ["Ga", 0.9973, 0.0033, 0.5328], ["Ga", 0.1571, 0.3179, 0.5459], ["Ga", 0.3185, 0.6612, 0.5425], ["Ga", 0.3372, 0.161, 0.5431], ["Ga", 0.4954, 0.5025, 0.544], ["Ga", 0.6566, 0.8242, 0.5434], ["Ga", 0.5207, 0.0123, 0.5417], ["Ga", 0.6653, 0.337, 0.5336], ["Ga", 0.8398, 0.6733, 0.5412], ["Ga", 0.8096, 0.1626, 0.5446], ["N", 0.1521, 0.6576, 0.5288], ["N", 0.3462, 0.003, 0.5284], ["N", 0.172, 0.1643, 0.5282], ["N", 0.3243, 0.4936, 0.5309], ["N", 0.4947, 0.8302, 0.53], ["N", 0.4959, 0.3362, 0.5297], ["N", 0.6658, 0.6648, 0.5297], ["N", 0.8241, 0.9981, 0.5307], ["N", 0.6683, 0.1752, 0.5245], ["N", 0.8316, 0.505, 0.5274], ["N", 0.0036, 0.8381, 0.5272], ["N", 0.9909, 0.3208, 0.5312], ["Ga", 0.1648, 0.6647, 0.4914], ["Ga", 0.3363, 0.0013, 0.4913], ["Ga", 0.1703, 0.1696, 0.4906], ["Ga", 0.3315, 0.4989, 0.4927], ["Ga", 0.4983, 0.8325, 0.492], ["Ga", 0.4973, 0.3341, 0.491], ["Ga", 0.666, 0.6661, 0.4919], ["Ga", 0.8287, 0.9998, 0.4911], ["Ga", 0.6667, 0.1661, 0.4886], ["Ga", 0.8355, 0.5023, 0.4901], ["Ga", 0.0007, 0.8321, 0.4899], ["Ga", 0.9991, 0.3311, 0.4928], ["N", 0.0, 0.5, 0.4786], ["N", 0.1667, 0.8333, 0.4786], ["N", 0.0, 0.0, 0.4786], ["N", 0.1667, 0.3333, 0.4786], ["N", 0.3333, 0.6667, 0.4786], ["N", 0.3333, 0.1667, 0.4786], ["N", 0.5, 0.5, 0.4786], ["N", 0.6667, 0.8333, 0.4786], ["N", 0.5, 0.0, 0.4786], ["N", 0.6667, 0.3333, 0.4786], ["N", 0.8333, 0.6667, 0.4786], ["N", 0.8333, 0.1667, 0.4786], ["Ga", 0.0, 0.5, 0.4408], ["Ga", 0.1667, 0.8333, 0.4408], ["Ga", 0.0, 0.0, 0.4408], ["Ga", 0.1667, 0.3333, 0.4408], ["Ga", 0.3333, 0.6667, 0.4408], ["Ga", 0.3333, 0.1667, 0.4408], ["Ga", 0.5, 0.5, 0.4408], ["Ga", 0.6667, 0.8333, 0.4408], ["Ga", 0.5, 0.0, 0.4408], ["Ga", 0.6667, 0.3333, 0.4408], ["Ga", 0.8333, 0.6667, 0.4408], ["Ga", 0.8333, 0.1667, 0.4408], ["N", 0.1667, 0.6667, 0.4285], ["N", 0.3333, 1.0, 0.4285], ["N", 0.1667, 0.1667, 0.4285], ["N", 0.3333, 0.5, 0.4285], ["N", 0.5, 0.8333, 0.4285], ["N", 0.5, 0.3333, 0.4285], ["N", 0.6667, 0.6667, 0.4285], ["N", 0.8333, 1.0, 0.4285], ["N", 0.6667, 0.1667, 0.4285], ["N", 0.8333, 0.5, 0.4285], ["N", 0.0, 0.8333, 0.4285], ["N", 1.0, 0.3333, 0.4285], ["Ga", 0.1667, 0.6667, 0.3908], ["Ga", 0.3333, 1.0, 0.3908], ["Ga", 0.1667, 0.1667, 0.3908], ["Ga", 0.3333, 0.5, 0.3908], ["Ga", 0.5, 0.8333, 0.3908], ["Ga", 0.5, 0.3333, 0.3908], ["Ga", 0.6667, 0.6667, 0.3908], ["Ga", 0.8333, 1.0, 0.3908], ["Ga", 0.6667, 0.1667, 0.3908], ["Ga", 0.8333, 0.5, 0.3908], ["Ga", 0.0, 0.8333, 0.3908], ["Ga", 1.0, 0.3333, 0.3908], ["N", 0.0, 0.5, 0.3784], ["N", 0.1667, 0.8333, 0.3784], ["N", 0.0, 0.0, 0.3784], ["N", 0.1667, 0.3333, 0.3784], ["N", 0.3333, 0.6667, 0.3784], ["N", 0.3333, 0.1667, 0.3784], ["N", 0.5, 0.5, 0.3784], ["N", 0.6667, 0.8333, 0.3784], ["N", 0.5, 0.0, 0.3784], ["N", 0.6667, 0.3333, 0.3784], ["N", 0.8333, 0.6667, 0.3784], ["N", 0.8333, 0.1667, 0.3784], ["Ga", 0.0, 0.5, 0.3407], ["Ga", 0.1667, 0.8333, 0.3407], ["Ga", 0.0, 0.0, 0.3407], ["Ga", 0.1667, 0.3333, 0.3407], ["Ga", 0.3333, 0.6667, 0.3407], ["Ga", 0.3333, 0.1667, 0.3407], ["Ga", 0.5, 0.5, 0.3407], ["Ga", 0.6667, 0.8333, 0.3407], ["Ga", 0.5, 0.0, 0.3407], ["Ga", 0.6667, 0.3333, 0.3407], ["Ga", 0.8333, 0.6667, 0.3407], ["Ga", 0.8333, 0.1667, 0.3407], ["N", 0.1667, 0.6667, 0.3283], ["N", 0.3333, 1.0, 0.3283], ["N", 0.1667, 0.1667, 0.3283], ["N", 0.3333, 0.5, 0.3283], ["N", 0.5, 0.8333, 0.3283], ["N", 0.5, 0.3333, 0.3283], ["N", 0.6667, 0.6667, 0.3283], ["N", 0.8333, 1.0, 0.3283], ["N", 0.6667, 0.1667, 0.3283], ["N", 0.8333, 0.5, 0.3283], ["N", 0.0, 0.8333, 0.3283], ["N", 1.0, 0.3333, 0.3283], ["H", 0.3333, 1.0, 0.3087], ["H", 0.1667, 0.1667, 0.3087], ["H", 0.3333, 0.5, 0.3087], ["H", 0.5, 0.8333, 0.3087], ["H", 0.6667, 0.6667, 0.3087], ["H", 0.6667, 0.1667, 0.3087], ["H", 0.8333, 0.5, 0.3087], ["H", 0.0, 0.8333, 0.3087], ["H", 1.0, 0.3333, 0.3087], ["Ga", 0.9989, 0.4966, 0.9994], ["Ga", 0.164, 0.8504, 0.9999], ["Ga", 0.0189, 0.9982, 0.9997], ["Ga", 0.1743, 0.3436, 0.0069], ["Ga", 0.3335, 0.6766, 0.9973], ["Ga", 0.3145, 0.1464, 0.0002], ["Ga", 0.4829, 0.4821, 0.9982], ["Ga", 0.661, 0.8208, 0.9946], ["Ga", 0.5072, 0.0106, 0.9966], ["Ga", 0.6689, 0.3419, 0.9979], ["Ga", 0.8411, 0.6678, 0.9984], ["Ga", 0.8382, 0.1645, 0.007], ["N", 0.1641, 0.6731, 0.0101], ["N", 0.3427, 0.9982, 0.0136], ["N", 0.1666, 0.175, 0.0145], ["N", 0.3363, 0.5131, 0.0132], ["N", 0.5064, 0.8402, 0.0099], ["N", 0.4917, 0.3206, 0.0111], ["N", 0.6612, 0.6545, 0.0094], ["N", 0.8379, 0.9936, 0.0087], ["N", 0.6745, 0.174, 0.0115], ["N", 0.8357, 0.5, 0.0123], ["N", 0.9936, 0.8293, 0.0152], ["N", 0.0028, 0.3333, 0.0148], ["Ga", 0.167, 0.6686, 0.0486], ["Ga", 0.3349, 0.9992, 0.0502], ["Ga", 0.1668, 0.1664, 0.0514], ["Ga", 0.3366, 0.5045, 0.0507], ["Ga", 0.5011, 0.835, 0.0481], ["Ga", 0.4988, 0.3314, 0.049], ["Ga", 0.6665, 0.6647, 0.048], ["Ga", 0.8335, 0.9952, 0.0494], ["Ga", 0.6643, 0.1675, 0.0498], ["Ga", 0.8336, 0.5007, 0.0494], ["Ga", 0.9991, 0.8315, 0.0511], ["Ga", 0.0007, 0.3351, 0.0521], ["N", 0.0, 0.5, 0.0624], ["N", 0.1667, 0.8333, 0.0624], ["N", 0.0, 0.0, 0.0624], ["N", 0.1667, 0.3333, 0.0624], ["N", 0.3333, 0.6667, 0.0624], ["N", 0.3333, 0.1667, 0.0624], ["N", 0.5, 0.5, 0.0624], ["N", 0.6667, 0.8333, 0.0624], ["N", 0.5, 0.0, 0.0624], ["N", 0.6667, 0.3333, 0.0624], ["N", 0.8333, 0.6667, 0.0624], ["N", 0.8333, 0.1667, 0.0624], ["Ga", 0.0, 0.5, 0.1002], ["Ga", 0.1667, 0.8333, 0.1002], ["Ga", 0.0, 0.0, 0.1002], ["Ga", 0.1667, 0.3333, 0.1002], ["Ga", 0.3333, 0.6667, 0.1002], ["Ga", 0.3333, 0.1667, 0.1002], ["Ga", 0.5, 0.5, 0.1002], ["Ga", 0.6667, 0.8333, 0.1002], ["Ga", 0.5, 0.0, 0.1002], ["Ga", 0.6667, 0.3333, 0.1002], ["Ga", 0.8333, 0.6667, 0.1002], ["Ga", 0.8333, 0.1667, 0.1002], ["N", 0.1667, 0.6667, 0.1125], ["N", 0.3333, 1.0, 0.1125], ["N", 0.1667, 0.1667, 0.1125], ["N", 0.3333, 0.5, 0.1125], ["N", 0.5, 0.8333, 0.1125], ["N", 0.5, 0.3333, 0.1125], ["N", 0.6667, 0.6667, 0.1125], ["N", 0.8333, 1.0, 0.1125], ["N", 0.6667, 0.1667, 0.1125], ["N", 0.8333, 0.5, 0.1125], ["N", 0.0, 0.8333, 0.1125], ["N", 1.0, 0.3333, 0.1125], ["Ga", 0.1667, 0.6667, 0.1502], ["Ga", 0.3333, 1.0, 0.1502], ["Ga", 0.1667, 0.1667, 0.1502], ["Ga", 0.3333, 0.5, 0.1502], ["Ga", 0.5, 0.8333, 0.1502], ["Ga", 0.5, 0.3333, 0.1502], ["Ga", 0.6667, 0.6667, 0.1502], ["Ga", 0.8333, 1.0, 0.1502], ["Ga", 0.6667, 0.1667, 0.1502], ["Ga", 0.8333, 0.5, 0.1502], ["Ga", 0.0, 0.8333, 0.1502], ["Ga", 1.0, 0.3333, 0.1502], ["N", 0.0, 0.5, 0.1626], ["N", 0.1667, 0.8333, 0.1626], ["N", 0.0, 0.0, 0.1626], ["N", 0.1667, 0.3333, 0.1626], ["N", 0.3333, 0.6667, 0.1626], ["N", 0.3333, 0.1667, 0.1626], ["N", 0.5, 0.5, 0.1626], ["N", 0.6667, 0.8333, 0.1626], ["N", 0.5, 0.0, 0.1626], ["N", 0.6667, 0.3333, 0.1626], ["N", 0.8333, 0.6667, 0.1626], ["N", 0.8333, 0.1667, 0.1626], ["Ga", 0.0, 0.5, 0.2003], ["Ga", 0.1667, 0.8333, 0.2003], ["Ga", 0.0, 0.0, 0.2003], ["Ga", 0.1667, 0.3333, 0.2003], ["Ga", 0.3333, 0.6667, 0.2003], ["Ga", 0.3333, 0.1667, 0.2003], ["Ga", 0.5, 0.5, 0.2003], ["Ga", 0.6667, 0.8333, 0.2003], ["Ga", 0.5, 0.0, 0.2003], ["Ga", 0.6667, 0.3333, 0.2003], ["Ga", 0.8333, 0.6667, 0.2003], ["Ga", 0.8333, 0.1667, 0.2003], ["N", 0.1667, 0.6667, 0.2127], ["N", 0.3333, 1.0, 0.2127], ["N", 0.1667, 0.1667, 0.2127], ["N", 0.3333, 0.5, 0.2127], ["N", 0.5, 0.8333, 0.2127], ["N", 0.5, 0.3333, 0.2127], ["N", 0.6667, 0.6667, 0.2127], ["N", 0.8333, 1.0, 0.2127], ["N", 0.6667, 0.1667, 0.2127], ["N", 0.8333, 0.5, 0.2127], ["N", 0.0, 0.8333, 0.2127], ["N", 1.0, 0.3333, 0.2127], ["H", 0.3333, 1.0, 0.2323], ["H", 0.1667, 0.1667, 0.2323], ["H", 0.3333, 0.5, 0.2323], ["H", 0.5, 0.8333, 0.2323], ["H", 0.6667, 0.6667, 0.2323], ["H", 0.6667, 0.1667, 0.2323], ["H", 0.8333, 0.5, 0.2323], ["H", 0.0, 0.8333, 0.2323], ["H", 1.0, 0.3333, 0.2323], ["O", 0.2007, 0.9041, 0.622], ["Sr", 0.3311, 0.5477, 0.8773], ["Ho", 0.3906, 0.9862, 0.5985], ["O", 0.1328, 0.2802, 0.8034], ["Sr", 0.4301, 0.8731, 0.9318], ["O", 0.8115, 0.7151, 0.6763], ["O", 0.899, 0.7769, 0.9117], ["Ho", 0.5511, 0.6223, 0.7989], ["O", 0.2516, 0.4775, 0.628], ["O", 0.9293, 0.6941, 0.7554], ["Sr", 0.7953, 0.2617, 0.9436], ["O", 0.512, 0.1584, 0.6261], ["O", 0.9146, 0.7044, 0.9656], ["O", 0.1403, 0.3777, 0.6776], ["Sr", 0.89, 0.6573, 0.8044], ["O", 0.2908, 0.8282, 0.7373], ["O", 0.6463, 0.3745, 0.7387], ["O", 0.1428, 0.7008, 0.794], ["O", 0.2101, 0.2864, 0.8697], ["Ho", 0.4251, 0.6004, 0.7405], ["Ho", 0.399, 0.8604, 0.7013], ["O", 0.278, 0.6524, 0.5768], ["N", 0.1859, 0.7716, 0.9203], ["O", 0.3819, 0.4043, 0.9676], ["Ho", 0.5062, 0.2788, 0.7056], ["O", 0.8951, 0.0115, 0.8658], ["Ho", 0.506, 0.3121, 0.7706], ["O", 0.5736, 0.4911, 0.9231], ["O", 0.4819, 0.743, 0.7722], ["Ho", 0.7137, 0.6654, 0.6007], ["O", 0.6675, 0.6837, 0.7338], ["Sr", 0.03, 0.6969, 0.6765], ["O", 0.9535, 0.7555, 0.8467], ["N", 0.8792, 0.0821, 0.6695], ["Ho", 0.4175, 0.6507, 0.6044], ["O", 0.6829, 0.3842, 0.9634], ["Ho", 0.4801, 0.9324, 0.7615], ["O", 0.5251, 0.7471, 0.9066], ["O", 0.4426, 0.6855, 0.6973], ["Sr", 0.7593, 0.7718, 0.8572], ["O", 0.8269, 0.219, 0.6228], ["O", 0.0214, 0.1063, 0.7402], ["O", 0.9865, 0.5719, 0.7149], ["Ho", 0.7093, 0.9822, 0.6057], ["O", 0.9012, 0.4735, 0.9169], ["Ho", 0.0376, 0.2671, 0.6415], ["O", 0.5882, 0.9609, 0.7259], ["Sr", 0.7034, 0.8549, 0.7014], ["N", 0.4029, 0.0709, 0.7784], ["Sr", 0.3365, 0.3101, 0.8317], ["Sr", 0.1436, 0.2471, 0.9388], ["Ho", 0.661, 0.5177, 0.6581], ["O", 0.2678, 0.813, 0.6686], ["O", 0.0716, 0.9429, 0.7866], ["O", 0.1935, 0.8637, 0.5735], ["Sr", 0.024, 0.6504, 0.8799], ["Sr", 0.9961, 0.0396, 0.821], ["O", 0.7614, 0.7969, 0.807], ["Ho", 0.4656, 0.5958, 0.9385], ["O", 0.2127, 0.0926, 0.9215], ["O", 0.1078, 0.509, 0.8595], ["Ho", 0.357, 0.5239, 0.6665], ["O", 0.6427, 0.7905, 0.9598], ["O", 0.3624, 0.1543, 0.5778], ["N", 0.1674, 0.0046, 0.9766], ["O", 0.5257, 0.0642, 0.9625], ["O", 0.1351, 0.2426, 0.5779], ["Ho", 0.0891, 0.8806, 0.9371], ["Ho", 0.9416, 0.9404, 0.6548], ["Sr", 0.7751, 0.9064, 0.9174], ["Sr", 0.853, 0.8752, 0.7629], ["O", 0.5445, 0.5985, 0.6344], ["O", 0.7537, 0.5023, 0.6212], ["O", 0.6187, 0.4648, 0.8011], ["Sr", 0.1859, 0.5238, 0.816], ["O", 0.3259, 0.6705, 0.9621], ["Ho", 0.1252, 0.5651, 0.9363], ["O", 0.8422, 0.8823, 0.6164], ["Ho", 0.7907, 0.5792, 0.7252], ["O", 0.3343, 0.2341, 0.7331], ["Ho", 0.1778, 0.2929, 0.763], ["N", 0.6537, 0.0944, 0.5728], ["O", 0.6419, 0.8033, 0.5788], ["Ho", 0.2319, 0.9338, 0.8064], ["O", 0.4969, 0.8708, 0.6162], ["Sr", 0.99, 0.2637, 0.8781], ["O", 0.9991, 0.4263, 0.9676], ["O", 0.8819, 0.706, 0.5754], ["Ho", 0.7888, 0.5709, 0.9336], ["Ho", 0.2949, 0.0103, 0.6571], ["O", 0.5022, 0.5174, 0.5798], ["O", 0.7082, 0.3888, 0.6833], ["Ho", 0.7278, 0.3062, 0.6013], ["Sr", 0.128, 0.0369, 0.8777], ["O", 0.2456, 0.4771, 0.921], ["Sr", 0.0675, 0.6567, 0.5972], ["N", 0.1727, 0.4744, 0.7459], ["O", 0.4232, 0.571, 0.8318], ["Sr", 0.4517, 0.2567, 0.9419], ["O", 0.913, 0.1575, 0.9231], ["O", 0.4077, 0.4475, 0.7695], ["O", 0.9041, 0.4355, 0.5751], ["O", 0.2266, 0.063, 0.8355], ["Sr", 0.6789, 0.1685, 0.663], ["Sr", 0.9829, 0.3567, 0.7127], ["Sr", 0.3405, 0.3139, 0.6074], ["Sr", 0.1929, 0.992, 0.7455], ["O", 0.4449, 0.3929, 0.6779], ["O", 0.4597, 0.0815, 0.688], ["Sr", 0.0791, 0.9898, 0.5935], ["Ho", 0.1099, 0.6419, 0.7525], ["O", 0.1256, 0.1334, 0.6355], ["Sr", 0.1417, 0.178, 0.6991], ["O", 0.115, 0.9604, 0.6811]]}, "definitions": "The barrier for holes is the channel's valence edge less the insulator's, and that for electrons is the insulator's conduction edge less the channel's. By our own rule, the glass's valence edge passes over one filled level for every 20 anions, which in oxides usually puts it 0.2 to 0.7 eV under the highest, and with nitrogen can put it further. Its conduction edge passes over up to as many empty levels that are spread over fewer than ten atoms.", "run_times": ["r²SCAN and HSE06 on the channel's crystal in our DFT code (4 atoms): 11 s on 16 vCPUs (Intel Xeon).", "melt, quench and vibrations of the glass with PET-MAD, 6 runs (101 atoms): 872 to 2,084 s each on 4 vCPUs (AMD EPYC, Intel Xeon).", "r²SCAN relaxation of the glass in our DFT code, 6 runs (101 atoms): 338 to 835 s each on 16 vCPUs (AMD EPYC, Intel Xeon).", "levels of the glass in our DFT code, once with HSE06 and twice with dielectric-dependent PBE0, 6 runs (101 atoms): 311 to 2,455 s each on 16 vCPUs (AMD EPYC, Intel Xeon).", "melt and quench of the insulator on the channel with PET-MAD, 10 runs (282 atoms): 1,030 to 6,044 s each on 16 vCPUs (AMD EPYC, Intel Xeon).", "r²SCAN relaxation of the stack in our DFT code, 10 runs (372 atoms): 423 to 3,792 s each on 16 vCPUs (AMD EPYC, Intel Xeon)."]}